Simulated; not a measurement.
{"series": "Al(CH3CH(CH2)CH3)3* + Ti(N(CH3)2)2Cl2* → Al(CH3CH(CH2)CH3)3Cl* + Ti(N(CH3)2)2Cl* (CH3CH(CH2)CH3 is isobutyl, C4H9), on the clean faces of conductors", "what_changes": "the face", "about": "These values are gathered from the members' own records, and the series may have further members that aren't given here. A pair of members is compared in the methods that have both. The methods disagree on it if two put it in opposite orders, each by more than any stated margin, and it's otherwise too close to tell if one is within that margin. Signs are counted likewise. A percentage is null where the mean size is within the margin. Agreement between methods doesn't show that they're right.", "quantities": [{"quantity": "the reaction's energy, in eV", "methods_and_checks": ["Plane-wave PAW DFT. rev-vdW-DF2 made the structures and vibrations, from starts that learned potentials proposed, and r²SCAN+rVV10, optB88-vdW and RPBE are single points on those structures. optB88-vdW is close kin to rev-vdW-DF2, so their agreement shows little, and RPBE has no dispersion, so it binds large fragments too weakly. A star marks what is adsorbed. Each fragment is alone in its cell on a clean face, where a film that grows is crowded and rough. Energies are electronic, with no zero-point energy unless they say so. Against 9 binding energies of H, O and small molecules on Ru, Rh and Ir, derived from measurements, the mean absolute error was 0.33 eV (29% of the mean size) in rev-vdW-DF2, 0.49 (43%) in r²SCAN+rVV10, 0.33 (29%) in optB88-vdW and 0.29 (25%) in RPBE. In rev-vdW-DF2, all of them were too strong. RPBE's error is mostly that of NH₃ and two alkanes, which it binds too weakly or not at all. In rev-vdW-DF2, 7 differences between them of over 0.2 eV (0.61 on average) were 25% off, and 100% had the right sign. So rev-vdW-DF2 missed our pass mark (0.2 eV and 25%, with differences under 50% off and 85% right in sign). Trends between faces are barely tested. No measured case had a halogen, a precursor or a large ligand, or was on Mo or a compound. In all 26 whole reactions that were checked against tabulated enthalpies (of metal halides, carbonyls and RuO₄), all four methods put the way from the gaseous precursor to the film too far uphill, by a mean 1.6 to 1.9 eV a molecule (47% to 57% of the mean size). Their spread doesn't show this error, and how it's shared among the steps is unknown."], "members": [{"member": "Al₃Ti(110)", "rev-vdW-DF2": 0.07, "r²SCAN+rVV10": 0.11, "optB88-vdW": -0.05, "RPBE": -0.46}, {"member": "γ-TiAl(110)", "rev-vdW-DF2": 0.06, "r²SCAN+rVV10": 0.2, "optB88-vdW": -0.11, "RPBE": -0.36}], "agreement": {"margin": 0.05, "all methods but RPBE": {"on_each_member's_sign": {"agree": 0, "disagree": 1, "too_close_to_tell": 1}, "on_each_pair's_order": {"agree": 0, "disagree": 1}}, "all methods": {"on_each_member's_sign": {"agree": 0, "disagree": 2}, "on_each_pair's_order": {"agree": 0, "disagree": 1}}, "r²SCAN+rVV10 against rev-vdW-DF2": {"on_each_member's_sign": {"agree": 2, "disagree": 0}, "on_each_pair's_order": {"agree": 0, "disagree": 0, "too_close_to_tell": 1}, "mean_difference": 0.09, "mean_absolute_difference_as_percent_of_the_mean_size": 138.5, "mean_absolute_difference_in_changes_between_members_as_percent_of_their_mean_size": null}, "optB88-vdW against rev-vdW-DF2": {"on_each_member's_sign": {"agree": 0, "disagree": 1, "too_close_to_tell": 1}, "on_each_pair's_order": {"agree": 0, "disagree": 0, "too_close_to_tell": 1}, "mean_difference": -0.145, "mean_absolute_difference_as_percent_of_the_mean_size": 223.1, "mean_absolute_difference_in_changes_between_members_as_percent_of_their_mean_size": null}, "RPBE against rev-vdW-DF2": {"on_each_member's_sign": {"agree": 0, "disagree": 2}, "on_each_pair's_order": {"agree": 0, "disagree": 0, "too_close_to_tell": 1}, "mean_difference": -0.475, "mean_absolute_difference_as_percent_of_the_mean_size": 730.8, "mean_absolute_difference_in_changes_between_members_as_percent_of_their_mean_size": null}}}, {"quantity": "the barrier, as the rise from the reactants to the highest of them, the top and the products, in eV", "methods_and_checks": ["Plane-wave PAW DFT. rev-vdW-DF2 made the structures and vibrations, from starts that learned potentials proposed, and r²SCAN+rVV10, optB88-vdW and RPBE are single points on those structures. optB88-vdW is close kin to rev-vdW-DF2, so their agreement shows little, and RPBE has no dispersion, so it binds large fragments too weakly. A star marks what is adsorbed. Each fragment is alone in its cell on a clean face, where a film that grows is crowded and rough. Energies are electronic, with no zero-point energy unless they say so. Against 15 barriers of small molecules on Ru, Rh, Ir and NiAl, derived from measurements (three are those of functionals that match molecular beams, one of them RPBE), the mean absolute error was 0.41 eV (46% of the mean size) in rev-vdW-DF2, 0.50 (55%) in r²SCAN+rVV10, 0.35 (39%) in optB88-vdW and 0.16 (18%) in RPBE. On average rev-vdW-DF2 put the 7 from the gas 0.56 eV (77%) too low, the 5 splittings on the surface 0.29 eV (31%) too low and the 3 recombinations 0.28 eV (22%) too high. In rev-vdW-DF2, 29 differences between them of over 0.2 eV (0.87 on average) were 58% off, and 86% had the right sign. So rev-vdW-DF2 missed our pass mark (0.2 eV and 25%, with differences under 50% off and 85% right in sign). RPBE met it. Trends between faces are barely tested. No measured case had a halogen, a precursor or a large ligand, or was on Mo or a silicide. In all 26 whole reactions that were checked against tabulated enthalpies (of metal halides, carbonyls and RuO₄), all four methods put the way from the gaseous precursor to the film too far uphill, by a mean 1.6 to 1.9 eV a molecule (47% to 57% of the mean size). Their spread doesn't show this error, and how it's shared among the steps is unknown."], "members": [{"member": "Al₃Ti(110)", "rev-vdW-DF2": 0.59, "r²SCAN+rVV10": 0.67, "optB88-vdW": 0.41, "RPBE": 0.14}, {"member": "γ-TiAl(110)", "rev-vdW-DF2": 0.54, "r²SCAN+rVV10": 0.77, "optB88-vdW": 0.32, "RPBE": 0.37}], "agreement": {"margin": 0.05, "all methods but RPBE": {"on_each_member's_sign": {"agree": 2, "disagree": 0}, "on_each_pair's_order": {"agree": 0, "disagree": 1}}, "all methods": {"on_each_member's_sign": {"agree": 2, "disagree": 0}, "on_each_pair's_order": {"agree": 0, "disagree": 1}}, "r²SCAN+rVV10 against rev-vdW-DF2": {"on_each_member's_sign": {"agree": 2, "disagree": 0}, "on_each_pair's_order": {"agree": 0, "disagree": 0, "too_close_to_tell": 1}, "mean_difference": 0.155, "mean_absolute_difference_as_percent_of_the_mean_size": 27.4, "mean_absolute_difference_in_changes_between_members_as_percent_of_their_mean_size": null}, "optB88-vdW against rev-vdW-DF2": {"on_each_member's_sign": {"agree": 2, "disagree": 0}, "on_each_pair's_order": {"agree": 0, "disagree": 0, "too_close_to_tell": 1}, "mean_difference": -0.2, "mean_absolute_difference_as_percent_of_the_mean_size": 35.4, "mean_absolute_difference_in_changes_between_members_as_percent_of_their_mean_size": null}, "RPBE against rev-vdW-DF2": {"on_each_member's_sign": {"agree": 2, "disagree": 0}, "on_each_pair's_order": {"agree": 0, "disagree": 0, "too_close_to_tell": 1}, "mean_difference": -0.31, "mean_absolute_difference_as_percent_of_the_mean_size": 54.9, "mean_absolute_difference_in_changes_between_members_as_percent_of_their_mean_size": null}}}]}